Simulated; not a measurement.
{"formula": "Ra2EuWO6", "space_group": "Fm-3m", "property": "magnetic ordering temperature, exchange couplings and magnons", "method": {"name": "r²SCAN+U (U = 5.4 eV on Eu) linear response, with a classical Monte Carlo", "program": "The DFT code and UppASD 6.0.2"}, "notes": ["The spins are turned slightly, with all the electrons free to relax, and the energy is mapped on E = −Σ J e·e over pairs of unit vectors, so a positive J favours parallel spins.", "The magnons are from linear spin-wave theory without anisotropy.", "The Curie–Weiss temperature is much rougher than an ordering temperature, and can have the wrong sign where couplings compete.", "A coupling's neighbours are the number of such pairs that an atom of its first site has, on average.", "The values leave out spin–orbit coupling.", "The remaining notes are on the crystal's structure and ground state.", "Nearly all the compounds of Ra from which the hull is built are copies of like elements' compounds, so a missing competing phase is likelier than usual.", "r²SCAN can make the volume of a compound of divalent Eu 5% too small.", "r²SCAN can choose the wrong magnetic order in a metal."], "caution": "Some of these results are doubtful; see the notes after them.", "structure": {"cell": {"a": 8.634}, "sites": [["Ra", "8c", 0.25, 0.25, 0.25], ["Eu", "4a", 0, 0, 0], ["W", "4b", 0.5, 0.5, 0.5], ["O", "24e", 0.275, 0, 0]], "relaxed_in": "r²SCAN", "starting_structure": "a guess, made by putting other elements into another crystal's structure, with its cell estimated from like compounds, by learned potentials and a fit to DFT's volumes"}, "values": {"curie_temperature_K": 6.3, "mean_field_temperature_K": 7.5, "curie_weiss_temperature_K": 7.5, "model_keeps_the_order": true, "magnon_bandwidth_meV": 0.67, "spin_wave_stiffness_meV_Å2": 4.2, "exchange_stiffness_pJ_per_m": 0.07, "mean_spins_with_what_they_induce_μB": {"Eu": 7.0}, "chief_couplings": [{"pair": "Eu–Eu", "distance_Å": 6.11, "neighbours": 12, "J_meV": 0.13}, {"pair": "Eu–Eu", "distance_Å": 8.63, "neighbours": 6, "J_meV": 0.07}]}, "ground_state": {"method": "r²SCAN", "program": "dft", "energy_above_hull_meV_per_atom": 0, "magnetic_order": "ferromagnetic"}, "notes_on_the_results": {"notes": ["Europium's couplings are weak, so they can be sensitive to the PAW data, to the U, and to the orbitals on which that acts, which here are orthogonalised pseudo-atomic ones.", "In this calculation it is an insulator, with a gap of 0.68 eV. That is judged on a k-mesh, between whose points so narrow a gap may close.", "All of one atom's couplings add up to: Eu +1.94 meV. The model fades them out between 7 and 14 Å, and each sum is of the faded ones, though the chief couplings are given whole.", "In the model this order is stable against every small turn, so no spiral, canting or other order lies lower.", "The response is on a k-mesh of 192 points, with a smearing of 0.05 eV.", "The remaining notes are on the crystal's structure and ground state.", "The crystal's relaxation began in space group C2/m with 10 atoms in the primitive cell, and ended within 0.03 Å of the higher symmetry of space group Fm-3m.", "r²SCAN puts europium's filled 4f states too high, which often closes a gap, and then makes its magnetic order unreliable. In that functional the crystal's electrons nearly fill whole bands, so the real one may well be a semiconductor."]}, "run_times": {"this_property": ["r²SCAN+U single point (10 atoms, 105 k-points, spin-polarised, light settings): 41 s on 4 vCPUs (Intel Xeon).", "r²SCAN+U single point with exchange couplings (10 atoms, 192 k-points, spin-polarised): 7.2 min on 4 vCPUs (Intel Xeon).", "UppASD, classical Heisenberg Monte Carlo temperature scan with the model's ground state and spin waves (1 spin and 39 couplings per cell, supercells of some thousands of spins): 96 s on 2 vCPUs (Intel Xeon).", "Together these used 35 vCPU-minutes."]}}